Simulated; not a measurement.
{"fragment": "CCCHCO", "formula": "C4HO", "face": "Rh(100)", "about": "Part of a network of reactions for the thermal atomic layer deposition of Rh on itself. The slab was cut from the crystal at rev-vdW-DF2's lattice (a = 3.811 Å), and is 7.6 Å thick, with its lowest 60% of atoms held. In rev-vdW-DF2 its surface energy is 14% above that of the lowest face that was tried, (111). In rev-vdW-DF2's tests of this slab with Cl, CO and an adatom, a finer k-mesh than the energies' moved an energy of adsorption by up to 0.01 eV (0.6%), a wider cell (where the site was the same) by 0.007 eV (0.4%), and more held layers by 0.02 eV (1.1%), where the percentages are of those energies' mean size.", "method": "Plane-wave PAW DFT. rev-vdW-DF2 made the structures and vibrations, from starts that learned potentials proposed, and r²SCAN+rVV10, optB88-vdW and RPBE are single points on those structures. optB88-vdW is close kin to rev-vdW-DF2, so their agreement shows little, and RPBE has no dispersion, so it binds large fragments too weakly. A star marks what is adsorbed. Each fragment is alone in its cell on a clean face, where a film that grows is crowded and rough. Energies are electronic, with no zero-point energy unless they say so. The slab is Rh80, with its lowest 48 atoms held, in a cell of 1.16 nm² by 22.5 Å, with a dipole correction. Its k-mesh is 2×2 shifted for structures and 3×3 for energies, which are extrapolated from a Gaussian smearing of 0.2 eV. Each energy had a search for lower electronic states. rev-vdW-DF2's also tested for a magnet, and the other methods have spin only where it found one. Free molecules and solids were relaxed in rev-vdW-DF2 too, in cells and meshes of their own, and each method has one cutoff for them and the slab. Atoms count as bonded within 1.22 times the sum of their covalent radii plus 0.1 Å, and hollows of different stacking aren't told apart. Wavenumbers are with the slab held still, so by the reduced mass the stretch of a bond to one of its atoms is too low, by up to about half where that atom is much the lighter.", "search": "The learned potential PET-MAD relaxed 112 starts, which were made by docking it at random sites. It then tried 96 changes to the lowest. Another learned potential relaxed 144 more starts. DFT relaxed 4 of the proposed structures.", "known_errors": ["Against 9 binding energies of H, O and small molecules on Ru, Rh and Ir, derived from measurements, the mean absolute error was 0.33 eV (29% of the mean size) in rev-vdW-DF2, 0.49 (43%) in r²SCAN+rVV10, 0.33 (29%) in optB88-vdW and 0.29 (25%) in RPBE. In rev-vdW-DF2, all of them were too strong. RPBE's error is mostly that of NH₃ and two alkanes, which it binds too weakly or not at all. In rev-vdW-DF2, 7 differences between them of over 0.2 eV (0.61 on average) were 25% off, and 100% had the right sign. So rev-vdW-DF2 missed our pass mark (0.2 eV and 25%, with differences under 50% off and 85% right in sign). Trends between faces are barely tested. No measured case had a halogen, a precursor or a large ligand, or was on Mo or a compound.", "A random 75 early fragments were searched again, about three times as hard and from another seed. In rev-vdW-DF2 that found a state over 0.1 eV lower (3% of a mean formation energy) in 6 of them, by at most 0.8 eV. The larger ones among them had had about 50 to 65 starts on PET-MAD, where later ones have 112."], "formation_energy_eV": {"reaction": "4 CH4(g) + H2O(g) → CCCHCO* + 8.5 H2(g)", "rev-vdW-DF2": 4.79, "r²SCAN+rVV10": 5.23, "optB88-vdW": 4.87, "RPBE": 6.35, "range": "1.56 eV, 29% of their mean size (0.44 eV without RPBE)", "signs": "agree"}, "in_rev-vdW-DF2": {"bonded": "C to 4 Rh; C to 2 Rh (×2); C to 1 Rh", "bonds_to_the_slab_Å": {"C1–Rh(s)": [2.02, 2.02, 2.35, 2.35], "C2–Rh(s)": [2.0, 2.11], "C3–Rh(s)": [2.26], "C5–Rh(s)": [2.11, 2.21]}, "own_bonds_Å": {"C1–C2": 1.39, "C2–C3": 1.42, "C3–H4": 1.1, "C3–C5": 1.5, "C5–O6": 1.23}, "bader_charge_e": -0.75, "bader_charges_e": {"C1": -0.28, "C2": -0.25, "C3": -0.03, "H4": 0.1, "C5": 0.74, "O6": -1.02}, "work_function_eV": {"clean": 5.37, "with_it": 5.45}, "d_band_centre_of_the_bonded_atoms_when_clean_eV": -1.69, "largest_move_of_a_slab_atom_Å": 0.14, "wavenumbers_cm-1": "95 137 187 210 299 338 382 418 460 511 546 797 909 983 1205 1438 1542 3033", "poses_and_their_eV_above_it_on_the_structures_mesh": [["C to 4 Rh; C to 2 Rh (×2); C to 1 Rh", 0.0], ["C to 4 Rh; C to 2 Rh (×2); C to 1 Rh; O to 1 Rh", 0.03], ["C to 4 Rh; C to 2 Rh; C to 1 Rh (×2)", 0.03], ["C to 4 Rh; C to 2 Rh (×2); C to 1 Rh; O to 1 Rh", 0.19]], "structure_Å": "C1 0.00 0.00 1.06; C2 0.10 -1.31 1.49; C3 -0.59 -2.44 1.99; H4 -1.27 -2.37 2.86; C5 -0.02 -3.80 1.72; O6 0.07 -4.69 2.56; Rh(s) -1.36 1.15 0.10; Rh(s) -1.46 -1.57 0.09; Rh(s) 1.34 1.16 0.09; Rh(s) 1.44 -1.54 0.02; Rh(s) -1.38 -4.26 0.04; Rh(s) 1.29 -4.19 0.11"}, "run_times": ["a search for a fragment's poses with the learned potential PET-MAD (86 atoms): 810 s on 16 vCPUs (AMD EPYC).", "relaxations with a learned potential, and not DFT (86 atoms): 19 s on one shared H100.", "rev-vdW-DF2 relaxation of a slab, 5 runs (80 to 86 atoms): 67 to 241 s each on 16 vCPUs (AMD EPYC, Intel Xeon).", "rev-vdW-DF2 single point on a slab, with a search for lower electronic states, 4 runs (80 to 86 atoms): 26 to 1,030 s each on 16 vCPUs (AMD EPYC, Intel Xeon).", "r²SCAN+rVV10 single point on a slab, with a search for lower electronic states, 2 runs (80 to 86 atoms): 309 to 524 s each on 16 vCPUs (Intel Xeon).", "optB88-vdW single point on a slab, with a search for lower electronic states, 2 runs (80 to 86 atoms): 98 to 108 s each on 16 vCPUs (Intel Xeon).", "RPBE single point on a slab, with a search for lower electronic states, 2 runs (80 to 86 atoms): 41 to 43 s each on 16 vCPUs (AMD EPYC, Intel Xeon).", "rev-vdW-DF2 force constants of an adsorbate by finite differences in the DFT code (86 atoms): 704 s on 16 vCPUs (AMD EPYC)."]}